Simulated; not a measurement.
{"formula": "La2FeNiGe4", "space_group": "Amm2", "property": "plasma frequency and Fermi velocity", "method": {"name": "r²SCAN", "program": "The DFT code and BoltzTraP2 26.3.1", "known_error": "In our tests on 28 metals, its plasma frequencies missed the measured ones by 13% in the median and were mostly too high, most of all in the magnets Fe and FeSn, at 1.7 and 2.6 times the measured."}, "notes": ["BoltzTraP2 interpolated the bands from 793 irreducible k-points. The sums over the Fermi surface are at 300 K, without spin–orbit coupling. The plasma frequency is Drude's, unscreened. All electrons are taken to have one mean free path λ, which isn't calculated. Correlations that make electrons heavier are left out.", "These are the figures of the magnetic order that is given, and can change much with that order.", "The remaining notes are on the crystal's structure and ground state.", "r²SCAN puts the magnetic metals Cr, Fe and Co too low in energy beside many of their compounds, so one that has been made can seem unstable, most of all where that element is among its competing phases.", "r²SCAN can give a metal moments that are too large, or that the real one lacks, and can choose the wrong order."], "structure": {"cell": {"a": 4.264, "b": 4.407, "c": 16.881}, "sites": [["La", "2a", 0, 0, 0], ["La", "2b", 0.5, 0, 0.2143], ["Fe", "2a", 0, 0, 0.7911], ["Ni", "2b", 0.5, 0, 0.4234], ["Ge", "2a", 0, 0, 0.3585], ["Ge", "2a", 0, 0, 0.6498], ["Ge", "2b", 0.5, 0, 0.5622], ["Ge", "2b", 0.5, 0, 0.8597]], "relaxed_in": "r²SCAN", "starting_structure": "a calculated one from the Open Quantum Materials Database"}, "values": {"plasma_frequency_eV": 2.27, "rms_fermi_velocity_1e5_m_per_s": 3.21, "resistivity_times_mean_free_path_1e-16_ohm_m2": 33.2, "lowest_plasma_frequency_eV": 2.06, "highest_plasma_frequency_eV": 2.58, "resistivity_times_mean_free_path_along_best_axis_1e-16_ohm_m2": 25.0, "resistivity_times_mean_free_path_along_worst_axis_1e-16_ohm_m2": 40.5}, "ground_state": {"method": "r²SCAN", "program": "dft", "energy_above_hull_meV_per_atom": 34, "magnetic_order": "antiferromagnetic"}, "notes_on_the_results": {"notes": ["The plasma frequency is 2.58 eV along b, 2.12 along c and 2.06 along a, with a root mean square of 2.27. On their own k-mesh, these sums have 0.38 states per eV and atom at the Fermi level.", "The resistivity times λ is 25.0 × 10⁻¹⁶ Ω m² along b, 38.9 along c and 40.5 along a, with a harmonic mean of 33.2."]}, "run_times": {"this_property": ["r²SCAN single point with band energies, 8 runs (16 atoms, 270 k-points, spin-polarised): from 69 s (bands at 64 k-points) to 3.2 min (bands at 320 k-points) on 16 vCPUs (AMD EPYC), summing to 19 min.", "BoltzTraP2, band interpolation and Boltzmann transport, 4 runs (16 atoms, 16 bands): from 4 s (122 irreducible k-points) to 8 s (793 irreducible k-points) on 4 vCPUs (AMD EPYC), summing to 24 s.", "Together these used 5.2 vCPU-hours."]}}